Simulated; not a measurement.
{"series": "Capture at the levels of Re_Si in silicon", "what_changes": "the charge", "about": "These values are gathered from the members' own records, and the series may have further members that aren't given here. A pair of members is compared in the methods that have both. The methods disagree on it if two put it in opposite orders, each by more than any stated margin, and it's otherwise too close to tell if one is within that margin. Signs are counted likewise. A percentage is null where the mean size is within the margin. Agreement between methods doesn't show that they're right.", "quantities": [{"quantity": "the level above the valence band, in eV", "methods_and_checks": ["DFT, in supercells of 120 to 224 sites, with the screened hybrid HSE06, r²SCAN with 1/ε∞ of exact exchange (DD-r²SCAN), the middle-range hybrid HISS and plain r²SCAN. Each has its own band edges and its own curves, along the line between the two charges' minima. A small v is a vacancy. HSE06's levels passed their lab check, missing 55 measured ones, mostly in Si, Ge and GaN, by 0.13 eV on average (10% of the gap), while HISS's and r²SCAN's failed it. HSE06's differences within a host missed by 0.14 eV, nearly their own mean size, its only three in oxides were about 0.4 eV too shallow, and no gate oxide or silicon nitride was checked."], "members": [{"member": "(+1/0)", "note": "It's outside the gap in r²SCAN.", "HSE06": 0.03, "DD-r²SCAN": 0.04, "HISS": 0.24, "r²SCAN": -0.14}, {"member": "(0/-1)", "HSE06": 0.47, "DD-r²SCAN": 0.44, "HISS": 0.76, "r²SCAN": 0.21}], "agreement": {"margin": 0.03, "all methods": {"on_each_pair's_order": {"disagree": 0}}, "DD-r²SCAN against HSE06": {"on_each_member's_sign": {"disagree": 0}, "on_each_pair's_order": {"disagree": 0}, "mean_difference": -0.01, "mean_absolute_difference_as_percent_of_the_mean_size": 8.0, "mean_absolute_difference_in_changes_between_members_as_percent_of_their_mean_size": 9.1}, "HISS against HSE06": {"on_each_member's_sign": {"disagree": 0}, "on_each_pair's_order": {"disagree": 0}, "mean_difference": 0.25, "mean_absolute_difference_as_percent_of_the_mean_size": 100.0, "mean_absolute_difference_in_changes_between_members_as_percent_of_their_mean_size": 18.2}, "r²SCAN against HSE06": {"on_each_member's_sign": {"disagree": 0}, "on_each_pair's_order": {"disagree": 0}, "mean_difference": -0.215, "mean_absolute_difference_as_percent_of_the_mean_size": 86.0, "mean_absolute_difference_in_changes_between_members_as_percent_of_their_mean_size": 20.5}}}, {"quantity": "the mean of the two charges' relaxation energies, in eV", "methods_and_checks": ["DFT, in supercells of 120 to 224 sites, with the screened hybrid HSE06, r²SCAN with 1/ε∞ of exact exchange (DD-r²SCAN), the middle-range hybrid HISS and plain r²SCAN. Each has its own band edges and its own curves, along the line between the two charges' minima. A small v is a vacancy. These missed their lab check: 20 in HSE06, mostly in GaN, were too large by 0.17 eV on average (53% of their mean), as an offset and not a factor, though changes within a host were good to 28%."], "members": [{"member": "(+1/0)", "HSE06": 0.06, "DD-r²SCAN": 0.06, "HISS": 0.07, "r²SCAN": 0.04}, {"member": "(0/-1)", "HSE06": 0.06, "DD-r²SCAN": 0.05, "HISS": 0.06, "r²SCAN": 0.04}], "agreement": {"margin": 0.03, "all methods": {"on_each_member's_sign": {"agree": 2, "disagree": 0}, "on_each_pair's_order": {"agree": 0, "disagree": 0}}, "DD-r²SCAN against HSE06": {"on_each_member's_sign": {"agree": 2, "disagree": 0}, "on_each_pair's_order": {"agree": 0, "disagree": 0}, "mean_difference": -0.005, "mean_absolute_difference_as_percent_of_the_mean_size": 8.3, "mean_absolute_difference_in_changes_between_members_as_percent_of_their_mean_size": null}, "HISS against HSE06": {"on_each_member's_sign": {"agree": 2, "disagree": 0}, "on_each_pair's_order": {"agree": 0, "disagree": 0}, "mean_difference": 0.005, "mean_absolute_difference_as_percent_of_the_mean_size": 8.3, "mean_absolute_difference_in_changes_between_members_as_percent_of_their_mean_size": null}, "r²SCAN against HSE06": {"on_each_member's_sign": {"agree": 2, "disagree": 0}, "on_each_pair's_order": {"agree": 0, "disagree": 0}, "mean_difference": -0.02, "mean_absolute_difference_as_percent_of_the_mean_size": 33.3, "mean_absolute_difference_in_changes_between_members_as_percent_of_their_mean_size": null}}}, {"quantity": "the classical barrier to capturing a hole, in eV, where the level is in the gap and the curves give one under 2.5", "methods_and_checks": ["DFT, in supercells of 120 to 224 sites, with the screened hybrid HSE06, r²SCAN with 1/ε∞ of exact exchange (DD-r²SCAN), the middle-range hybrid HISS and plain r²SCAN. Each has its own band edges and its own curves, along the line between the two charges' minima. A small v is a vacancy. These missed their lab check: half of 16 in HSE06 were 0.12 to 2.3 eV where the measured activation energy is under 0.09, so a high one doesn't show that the real capture is slow."], "members": [{"member": "(+1/0)", "HSE06": 0.0, "DD-r²SCAN": 0.0}, {"member": "(0/-1)", "note": "HSE06's, DD-r²SCAN's, HISS's and r²SCAN's rest on an extended curve."}]}]}